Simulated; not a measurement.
{"formula": "Ca4Nb2O9", "space_group": "P2_1/c", "property": "point defect", "of": {"defect": "Cl on O's site", "site": ["O", "4e", 0.1714, 0.1699, 0.5515]}, "method": {"name": "HSE06 supercell at one k-point, with the atoms held where r²SCAN left them after a search in PBEsol, and corrected for its size", "program": "VASP 6.6.1, with our DFT code for the band gap and the permittivities, and pydefect 0.10.1 for the correction", "known_error": "Twenty donors' levels were 0.13 eV from measured ones on average, but the eight deeper than 0.1 eV were 0.3 off and the worst 1.2."}, "notes": ["Charges from +1 to −1 were calculated, in a supercell of 120 atoms whose images lie 11.0 Å apart. There, at one mean-value k-point, away from Γ, VASP relaxed ten defect structures with PBEsol, and then, with r²SCAN, the best at each charge that the defect held. A relaxation stops, often at its first step in the second functional, once it is predicted to gain under 4 meV more in the first or 8 meV in the second, and that gain is counted. One that runs out of steps may have up to 50 meV left. The size correction (after Kumagai and Oba) uses a static permittivity of 21 to 51 by axis. Of three sites it is on the one that is lowest at a charge of +1, by 0.28 and 0.40 eV in PBEsol. Its other charges were started only there, and on another site its levels may differ. Of the nine sites that O has, only three were calculated.", "Only the nearest neighbours are listed, so longer bonds may be left out.", "In such a compound of Nb, HSE06's gap may be too wide as well as too narrow, and the levels' depths err with it.", "The remaining notes are on the crystal's structure and ground state.", "In a wide-gap oxide of Ti, V, Nb, Ta, Mo or W, the gap in r²SCAN is typically 0 to 15% below the measured edge of absorption, by our tests."], "caution": "Some of these results are doubtful; see the notes after them.", "structure": {"cell": {"a": 9.82, "b": 5.522, "c": 17.049, "beta": 123.98}, "sites": [["Ca", "2a", 0, 0, 0], ["Ca", "2d", 0.5, 0, 0.5], ["Ca", "4e", 0.0449, 0.0204, 0.3917], ["Ca", "4e", 0.2865, 0.5022, 0.7705], ["Ca", "4e", 0.3776, 0.0165, 0.0738], ["Nb", "4e", 0.1768, 0.5103, 0.3371], ["Nb", "4e", 0.3301, 0.5082, 0.1621], ["O", "4e", 0.0474, 0.7005, 0.7502], ["O", "4e", 0.1244, 0.616, 0.4246], ["O", "4e", 0.1714, 0.1699, 0.5515], ["O", "4e", 0.1995, 0.7019, 0.6291], ["O", "4e", 0.2232, 0.0926, 0.7342], ["O", "4e", 0.2636, 0.2096, 0.4026], ["O", "4e", 0.3798, 0.6778, 0.3989], ["O", "4e", 0.4435, 0.6183, 0.1066], ["O", "4e", 0.479, 0.2133, 0.2175]], "relaxed_in": "r²SCAN", "starting_structure": "a calculated one from the Materials Project"}, "values": {"host_band_gap_eV": 4.95, "stable_charges": [1, 0], "further_charges_may_be_stable": true, "transition_levels": [{"charges": "+1/0", "above_valence_band_eV": 4.44, "below_conduction_band_eV": 0.51}]}, "ground_state": {"method": "r²SCAN", "program": "our DFT code", "energy_above_hull_meV_per_atom": 0, "magnetic_order": "none"}, "notes_on_the_results": {"notes": ["VASP then ran HSE06 on two of the defect's structures and on the perfect cell, with the atoms held. Those are the states that were stable in r²SCAN or might become so, and the hybrid hasn't tested any other charge. The valence-band top is the perfect cell's highest level, moved by r²SCAN's step from its k-point to the true top, and the gap of 4.9 eV is HSE06's by our DFT code.", "As the Fermi level rises through the gap, the defect's charge goes from +1 to 0. (+1/0) lies 4.44 eV above the valence-band top and 0.51 eV below the conduction-band bottom. No negative state was found to be stable in the gap (but no starting structure put a second electron into the first one's distortion).", "Counting from the valence-band top, the study from r²SCAN's energies, in the same gap, has (+1/0) at 4.29 eV. That study's energy at a charge of 0 isn't plain r²SCAN's, whose self-interaction tends to spread a carrier. The trapped electron's energy is taken from its orbital, as calculated in the same structure without that carrier.", "At a charge of +1, it has 4 Ca at 2.52 to 2.85 Å, 1 Nb at 2.52 Å and 4 O at 2.93 to 3.06 Å, where O had 1 Nb at 1.92 Å, 4 Ca at 2.30 to 2.98 Å and 4 O at 2.78 to 2.89 Å, and lies 0.3 Å off the site. At a charge of 0, with one unpaired electron and 80% of the atoms' spin on one Nb, it has 1 Nb at 2.46 Å, 4 Ca at 2.52 to 2.83 Å and 3 O at 2.95 to 2.99 Å, where O had 1 Nb at 1.92 Å, 4 Ca at 2.30 to 2.98 Å and 3 O at 2.78 to 2.89 Å, and lies 0.3 Å off the site.", "With self-interaction taken out, the study in r²SCAN traps an electron 0.66 eV from the conduction-band bottom, at a charge of 0. Methods can differ by half an eV or more on such a carrier, even on one structure.", "At a charge of −1 the extra electrons spread widely from each of the search's usual starting structures that settled in PBEsol, whose conduction band lies too low. So four distorted starting structures were relaxed again at a k-point where that band lies 0.09 eV higher. None gave a settled structure with those electrons localised in the gap. A DX centre isn't ruled out."]}, "run_times": {"this_property": ["Our DFT code, r²SCAN single point (60 atoms, 16 k-points): 16 s on 16 vCPUs (AMD EPYC).", "Our DFT code, HSE06 single point with band energies (60 atoms, 8 k-points, bands at 4 k-points): 5.8 min on 32 vCPUs (AMD EPYC).", "Our DFT code, r²SCAN single point with band energies (60 atoms, 30 k-points, bands at 4 k-points): 19 s on 16 vCPUs (AMD EPYC).", "Our DFT code, r²SCAN DFPT Γ-point phonons, permittivity and Born charges with their ground state (60 atoms, 16 k-points, further k-points of its own for the field's response): 6.7 min on 16 vCPUs (AMD EPYC).", "pydefect, finite-size charge corrections, 13 runs: 2 to 6 s each on 4 vCPUs (AMD EPYC), summing to 47 s.", "Its runs, timed or not, include those on the perfect crystal, and the semilocal search for the defect's structures."]}}